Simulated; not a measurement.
{"material": "Au(001) on B-ended ZrB₂(0001) (aluminium diboride structure)", "family": "metal films on borides", "design": {"metal": "Au(001)", "substrate": "ZrB2(0001):B"}, "interface": "Au(001) on B-ended ZrB₂(0001) (aluminium diboride structure)", "metal_structure": "fcc", "model": "A clean film on a clean face, at 0 K. It is strained to a common cell with at least six of its atoms to a layer, and never to a smaller one or a multiple of that, even where the two lattices match, so it usually meets the face at many different sites. The work of adhesion is the work to part them, or twice the metal's surface energy if that is less. The contact angle follows from it by the Young–Dupré equation.", "method": "r²SCAN+rVV10 with PAW at 450 eV, in the DFT code. The learned potential PET-MAD searched for the face's reconstruction and the film's placing, and DFT relaxed the lowest that it found, with the ceramic's lower half held and the film's outer layers rigid. There is no dipole correction. Each material's crystal and surface energy, and an insulator's band edges, were calculated once beforehand, and aren't among this design's timed runs.", "check_against_measurements": {"summary": "The work of adhesion was compared with published wetting, mostly read at second hand (Samsonov 1973, Passerone 2006 and 2007, and others). Nearly all is of liquid drops, whose works were divided by 0.78, the median ratio of the liquids' measured tensions to the calculated surface energies. On 18 pairs, changes were 1.21 J/m² off, against 1.36 for predicting none. All 18 were calculated to wet fully, though 13 were measured at over 90°, perhaps on oxidised faces. Each value is then twice the metal's surface energy, whatever the substrate. With one disputed pair, Cu on TiB₂, the method is no better than predicting no change. The height is unchecked. Those pairs are all on TiB₂, ZrB₂ and HfB₂, so the other borides are unchecked, as are films of Sb, Bi and compounds.", "properties": {"work of adhesion": {"bar": "missed, with an error in a change of 1.21 J/m² where at most 0.45 was allowed, and 55% of signs right where 80% were needed", "least_change_taken_as_resolved": "1.3 J/m²"}}}, "known_limit": "The work to part is the strained film's, while the metal's surface energy is the unstrained one. The contact angle, the cap on the work of adhesion and any interface energy therefore mix the two, and may be biased where the strain changes the film's area by over 5%, as it does in this cell. The size of that bias wasn't calculated.", "work_of_adhesion_J_per_m2": 2.79, "work_to_part_J_per_m2": 3.11, "work_to_part_before_sides_relax_J_per_m2": 3.19, "work_to_part_by_PET_MAD_J_per_m2": 2.17, "given_back_as_sides_relax_J_per_m2": {"film": 0.02, "ceramic": 0.06}, "contact_angle_degrees": 0, "metal_surface_energy_J_per_m2": 1.39, "ceramic_surface_energy_mean_of_both_faces_J_per_m2": 4.35, "first_layer_above_highest_ceramic_atom_angstrom": 2.08, "first_layer_to_nearest_ceramic_atom": {"Au–B": {"least_angstrom": 2.23, "mean_angstrom": 2.24, "film_atoms": 10, "film_atoms_near_the_least": 10, "near_means_within_angstrom": 0.35}, "Au–Zr": {"least_angstrom": 4.09, "mean_angstrom": 4.1, "film_atoms": 10, "film_atoms_near_the_least": 10, "near_means_within_angstrom": 0.35}}, "in_the_top_angstrom_of_a_cell_of_the_bare_face": "2 B", "area_angstrom2": 78.0, "film_principal_strains": [-0.0179, -0.0549], "angle_as_laid_between_film_shortest_in_plane_bond_and_face_shortest_repeat_degrees": 0.0, "k_mesh": [5, 2, 1], "structure_relaxed_by_PET_MAD": {"cell_angstrom": [[4.746, 2.74, 0.0], [-9.492, 10.96, 0.0], [0.0, 0.0, 28.371]], "elements": ["B", "B", "B", "B", "B", "B", "B", "B", "B", "B", "B", "B", "B", "B", "B", "B", "B", "B", "Zr", "Zr", "Zr", "Zr", "Zr", "Zr", "Zr", "Zr", "Zr", "B", "B", "B", "B", "B", "B", "B", "B", "B", "B", "B", "B", "B", "B", "B", "B", "B", "B", "Zr", "Zr", "Zr", "Zr", "Zr", "Zr", "Zr", "Zr", "Zr", "B", "B", "B", "B", "B", "B", "B", "B", "B", "B", "B", "B", "B", "B", "B", "B", "B", "B", "Zr", "Zr", "Zr", "Zr", "Zr", "Zr", "Zr", "Zr", "Zr", "Au", "Au", "Au", "Au", "Au", "Au", "Au", "Au", "Au", "Au", "Au", "Au", "Au", "Au", "Au", "Au", "Au", "Au", "Au", "Au", "Au", "Au", "Au", "Au", "Au", "Au", "Au", "Au", "Au", "Au", "Au", "Au", "Au", "Au", "Au", "Au", "Au", "Au", "Au", "Au"], "positions_angstrom": [[-6.327, 9.127, 14.239], [-4.74, 6.396, 14.214], [-3.162, 9.137, 14.226], [-3.153, 3.663, 14.208], [-1.59, 6.396, 14.256], [3.18, 3.659, 14.212], [-0.012, 3.649, 14.29], [-4.734, 11.876, 14.21], [-7.916, 11.861, 14.276], [-4.737, 10.045, 14.238], [-3.164, 7.307, 14.214], [-1.58, 10.051, 14.224], [-1.591, 4.566, 14.209], [0.006, 7.319, 14.254], [-0.008, 1.82, 14.212], [1.596, 4.578, 14.288], [-7.912, 10.042, 14.209], [-6.31, 12.788, 14.274], [-6.322, 10.956, 12.512], [-4.739, 8.215, 12.503], [-3.165, 10.969, 12.502], [-3.158, 5.476, 12.505], [-1.584, 8.23, 12.506], [-1.578, 2.74, 12.517], [-0.0, 5.487, 12.52], [-9.492, 10.967, 12.51], [1.585, 2.74, 12.528], [-6.326, 9.136, 10.734], [-4.744, 6.394, 10.733], [-3.162, 9.134, 10.733], [-3.163, 3.653, 10.736], [-1.578, 6.393, 10.737], [3.164, 3.654, 10.737], [0.004, 3.654, 10.743], [-4.746, 11.875, 10.734], [1.584, 0.917, 10.741], [-4.746, 10.048, 10.735], [-3.162, 7.307, 10.733], [-6.326, 7.306, 10.733], [-1.578, 4.567, 10.736], [0.002, 7.305, 10.738], [0.003, 1.828, 10.737], [1.583, 4.566, 10.743], [-7.907, 10.048, 10.734], [3.163, 1.828, 10.741], [-6.328, 10.96, 8.962], [-4.746, 8.22, 8.962], [-3.164, 10.96, 8.962], [-3.164, 5.48, 8.962], [-1.582, 8.22, 8.962], [-1.582, 2.74, 8.962], [0.0, 5.48, 8.962], [0.0, 0.0, 8.962], [1.582, 2.74, 8.962], [-6.328, 9.134, 7.189], [-4.746, 6.394, 7.189], [-3.164, 9.134, 7.189], [-3.164, 3.654, 7.189], [-1.582, 6.394, 7.189], [3.164, 3.654, 7.189], [0.0, 3.654, 7.189], [-4.746, 11.874, 7.189], [1.582, 0.914, 7.189], [-4.747, 10.047, 7.189], [-3.165, 7.307, 7.189], [-1.583, 10.047, 7.189], [-1.583, 4.566, 7.189], [-0.001, 7.307, 7.189], [-0.001, 1.826, 7.189], [1.581, 4.566, 7.189], [-7.911, 10.047, 7.189], [3.163, 1.826, 7.189], [-6.328, 10.96, 5.5], [-4.746, 8.22, 5.5], [-3.164, 10.96, 5.5], [-3.164, 5.48, 5.5], [-1.582, 8.22, 5.5], [-1.582, 2.74, 5.5], [-0.0, 5.48, 5.5], [4.746, 2.74, 5.5], [1.582, 2.74, 5.5], [0.359, 2.13, 16.397], [-1.038, 4.551, 16.378], [-2.468, 7.014, 16.35], [-3.921, 9.528, 16.344], [-5.358, 12.026, 16.361], [2.736, 3.51, 16.398], [1.335, 5.929, 16.379], [-4.844, 5.648, 16.349], [-6.294, 8.159, 16.344], [-7.73, 10.652, 16.363], [-0.1, 0.213, 18.629], [-1.52, 2.678, 18.643], [-2.943, 5.135, 18.608], [-4.364, 7.592, 18.579], [-5.787, 10.057, 18.573], [2.28, 1.571, 18.586], [0.85, 4.052, 18.591], [-0.582, 6.525, 18.578], [-2.009, 8.994, 18.573], [-3.43, 11.454, 18.59], [0.395, 2.143, 20.821], [-1.029, 4.609, 20.821], [-2.453, 7.075, 20.821], [-3.877, 9.541, 20.821], [-5.3, 12.007, 20.821], [2.768, 3.513, 20.821], [1.344, 5.979, 20.821], [-4.826, 5.705, 20.821], [-6.25, 8.171, 20.821], [-7.673, 10.637, 20.821], [-0.08, 0.225, 22.871], [-1.504, 2.691, 22.871], [-2.928, 5.157, 22.871], [-4.351, 7.623, 22.871], [-5.775, 10.089, 22.871], [2.293, 1.595, 22.871], [0.869, 4.061, 22.871], [-0.555, 6.527, 22.871], [-1.978, 8.993, 22.871], [-3.402, 11.459, 22.871]]}, "structure_relaxed_by_DFT": {"cell_angstrom": [[4.746, 2.74, 0.0], [-9.492, 10.96, 0.0], [0.0, 0.0, 28.371]], "elements": ["B", "B", "B", "B", "B", "B", "B", "B", "B", "B", "B", "B", "B", "B", "B", "B", "B", "B", "Zr", "Zr", "Zr", "Zr", "Zr", "Zr", "Zr", "Zr", "Zr", "B", "B", "B", "B", "B", "B", "B", "B", "B", "B", "B", "B", "B", "B", "B", "B", "B", "B", "Zr", "Zr", "Zr", "Zr", "Zr", "Zr", "Zr", "Zr", "Zr", "B", "B", "B", "B", "B", "B", "B", "B", "B", "B", "B", "B", "B", "B", "B", "B", "B", "B", "Zr", "Zr", "Zr", "Zr", "Zr", "Zr", "Zr", "Zr", "Zr", "Au", "Au", "Au", "Au", "Au", "Au", "Au", "Au", "Au", "Au", "Au", "Au", "Au", "Au", "Au", "Au", "Au", "Au", "Au", "Au", "Au", "Au", "Au", "Au", "Au", "Au", "Au", "Au", "Au", "Au", "Au", "Au", "Au", "Au", "Au", "Au", "Au", "Au", "Au", "Au"], "positions_angstrom": [[-6.326, 9.12, 14.213], [-4.745, 6.395, 14.194], [-3.168, 9.137, 14.201], [-3.161, 3.661, 14.199], [-1.598, 6.402, 14.23], [3.17, 3.655, 14.206], [-0.016, 3.651, 14.266], [-4.739, 11.871, 14.194], [-7.914, 11.856, 14.252], [-4.733, 10.038, 14.214], [-3.164, 7.306, 14.195], [-1.582, 10.052, 14.201], [-1.588, 4.568, 14.2], [0.002, 7.325, 14.23], [-0.003, 1.822, 14.207], [1.595, 4.579, 14.266], [-7.909, 10.04, 14.194], [-6.308, 12.782, 14.252], [-6.325, 10.956, 12.506], [-4.742, 8.215, 12.491], [-3.166, 10.964, 12.491], [-3.161, 5.476, 12.494], [-1.584, 8.225, 12.496], [-1.58, 2.739, 12.504], [-0.001, 5.483, 12.516], [-9.493, 10.963, 12.501], [1.583, 2.739, 12.524], [-6.329, 9.134, 10.727], [-4.746, 6.392, 10.725], [-3.165, 9.133, 10.725], [-3.164, 3.651, 10.729], [-1.581, 6.392, 10.73], [3.162, 3.653, 10.73], [0.001, 3.653, 10.737], [-4.748, 11.875, 10.727], [1.581, 0.915, 10.734], [-4.746, 10.048, 10.727], [-3.162, 7.306, 10.725], [-6.327, 7.307, 10.725], [-1.579, 4.566, 10.729], [0.002, 7.305, 10.73], [0.002, 1.828, 10.73], [1.583, 4.566, 10.737], [-7.909, 10.049, 10.726], [3.164, 1.828, 10.734], [-6.328, 10.96, 8.962], [-4.746, 8.22, 8.962], [-3.164, 10.96, 8.962], [-3.164, 5.48, 8.962], [-1.582, 8.22, 8.962], [-1.582, 2.74, 8.962], [0.0, 5.48, 8.962], [0.0, 0.0, 8.962], [1.582, 2.74, 8.962], [-6.328, 9.134, 7.189], [-4.746, 6.394, 7.189], [-3.164, 9.134, 7.189], [-3.164, 3.654, 7.189], [-1.582, 6.394, 7.189], [3.164, 3.654, 7.189], [0.0, 3.654, 7.189], [-4.746, 11.874, 7.189], [1.582, 0.914, 7.189], [-4.747, 10.047, 7.189], [-3.165, 7.307, 7.189], [-1.583, 10.047, 7.189], [-1.583, 4.566, 7.189], [-0.001, 7.307, 7.189], [-0.001, 1.826, 7.189], [1.581, 4.566, 7.189], [-7.911, 10.047, 7.189], [3.163, 1.826, 7.189], [-6.328, 10.96, 5.5], [-4.746, 8.22, 5.5], [-3.164, 10.96, 5.5], [-3.164, 5.48, 5.5], [-1.582, 8.22, 5.5], [-1.582, 2.74, 5.5], [-0.0, 5.48, 5.5], [4.746, 2.74, 5.5], [1.582, 2.74, 5.5], [0.364, 2.132, 16.381], [-1.034, 4.553, 16.36], [-2.463, 7.015, 16.32], [-3.917, 9.534, 16.312], [-5.357, 12.031, 16.339], [2.736, 3.511, 16.385], [1.336, 5.932, 16.362], [-4.839, 5.651, 16.319], [-6.291, 8.164, 16.312], [-7.727, 10.655, 16.338], [-0.1, 0.215, 18.586], [-1.52, 2.678, 18.601], [-2.94, 5.135, 18.559], [-4.36, 7.59, 18.522], [-5.784, 10.054, 18.522], [2.282, 1.568, 18.546], [0.85, 4.054, 18.554], [-0.582, 6.532, 18.533], [-2.009, 9.0, 18.516], [-3.43, 11.458, 18.538], [0.386, 2.136, 20.738], [-1.038, 4.602, 20.738], [-2.462, 7.068, 20.738], [-3.886, 9.534, 20.738], [-5.309, 12.0, 20.738], [2.759, 3.506, 20.738], [1.335, 5.972, 20.738], [-4.835, 5.698, 20.738], [-6.258, 8.164, 20.738], [-7.682, 10.63, 20.738], [-0.089, 0.218, 22.788], [-1.513, 2.684, 22.788], [-2.936, 5.15, 22.788], [-4.36, 7.616, 22.788], [-5.784, 10.082, 22.788], [2.284, 1.588, 22.788], [0.86, 4.054, 22.788], [-0.563, 6.52, 22.788], [-1.987, 8.986, 22.788], [-3.411, 11.452, 22.788]]}, "work_of_adhesion_is_capped": "The calculated work to part is larger than the metal's own work of cohesion, so the work of adhesion is the latter. The work to part is the interface's, and a margin of under about 0.1 J/m² doesn't settle which would break first.", "run_times": ["search of a film's placings with PET-MAD (121 atoms): 56 s on 16 vCPUs (AMD EPYC).", "r²SCAN+rVV10 relaxation of a slab, 5 runs (40 to 121 atoms): 58 to 287 s each on 16 vCPUs (AMD EPYC, Intel Xeon)."]}